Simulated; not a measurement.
{"formula": "Ca3SnF2", "space_group": "Cmcm", "property": "refractive index and optical absorption", "method": {"name": "r²SCAN by independent particles, moved to HSE06's gap, without excitons, local fields, phonons or spin–orbit coupling", "program": "dft", "known_error": "In our tests on 54 crystals with direct gaps over 1.2 eV, it missed the refractive index measured below the gap by 3% on average, while Abbe numbers were about a quarter too high, and absorption near the edge was often only half the measured."}, "notes": ["The onsets share the error of HSE06's gap. In our tests on 150 semiconductors to which it gave 1 to 4 eV, HSE06 missed the measured gap by 0.3 eV on average, and was up to about 1 eV too narrow in ionic ones.", "The remaining notes are on the crystal's structure and ground state.", "The gap in r²SCAN is typically 20 to 30% too narrow, by our tests."], "caution": "Some of these results are doubtful; see the notes after them.", "values": {"refractive_index_at_long_wavelengths": 3.06, "electronic_permittivity": 9.43, "refractive_index_at_589_nm": 5.09, "refractive_index_at_589_nm_by_polarisation": {"along a": 5.84, "along b": 3.71, "along c": 5.72}, "birefringence_at_long_wavelengths": 0.469, "birefringence_at_589_nm": 2.132, "abbe_number": null, "onset_of_direct_absorption_at_1_per_μm_eV": 1.75, "onset_above_band_gap_eV": 0.28, "onset_of_direct_absorption_at_10_per_μm_eV": 1.91, "direct_absorption_at_589_nm_per_μm": 62, "efficiency_of_an_ideal_solar_cell_0.5_μm_thick_by_direct_absorption_percent": 24.1}, "structure": {"cell": {"a": 8.976, "b": 11.615, "c": 5.262}, "sites": [["Ca", "4c", 0, 0.1114, 0.25], ["Ca", "8g", 0.2013, 0.3865, 0.25], ["Sn", "4c", 0, 0.6959, 0.25], ["F", "8e", 0.1529, 0, 0]], "relaxed_in": "r²SCAN", "starting_structure": "a calculated one from the Alexandria database"}, "ground_state": {"method": "r²SCAN", "program": "dft", "energy_above_hull_meV_per_atom": 8, "magnetic_order": "none"}, "notes_on_the_results": {"notes": ["Every transition is moved up by 0.19 eV, which makes the least direct gap 1.46 eV, as in HSE06. That is also its band gap.", "The transition across r²SCAN's least direct gap, at Γ, is forbidden or nearly so: its Kane energy 2|p|²/m is under 0.01 eV. The first transition at that point whose mean Kane energy is 1 eV or more lies 0.29 eV higher.", "Some polarisation reaches 1 per μm at 1.73 eV, and at 1.90 eV all of them do, a spread of 0.17 eV. By axis, it is first reached at 1.73 eV along a, 1.90 eV along b and 1.79 eV along c.", "Up to 8 eV, the mean ε₂, smoothed, has a peak of 24 at 2.1 eV.", "Light of 589 nm lies above the direct gap, so the index there is the real part of a complex one, which we haven't tested and which can change fast with the wavelength. The mean index doesn't rise from 656 nm to 486, where it is 4.96 and 2.78, so it has no Abbe number.", "The mean indices, the absorption, its onsets and the efficiency are from n and k averaged over the three principal polarisations, whose permittivities are the eigenvalues of the complex tensor. The electronic permittivity is the mean of those eigenvalues in the static limit, and so needn't be the mean index squared. At 589 nm the three polarisations have indices of 3.71, 5.72 and 5.84, and coefficients 4πk/λ of 6.4, 68 and 112 per μm. Where the polarisations differ much, a real film or powder can be far from their mean, depending on its grains' size and orientation.", "Sunlight (AM1.5G) offers 30.4 mA/cm² above the band gap of 1.46 eV, of which a film 500 nm thick on a mirror, with no reflection at its front, absorbs 22.6. With only the radiative loss of a perfect absorber with that gap, a film's efficiency would be 24.1%.", "Spin–orbit coupling, which is left out, narrows the least direct gap by 0.08 eV, and may move the onsets by as much."]}, "run_times": {"this_property": ["HSE06 single point with band energies (12 atoms, 54 k-points, bands at 5 k-points): 30 s on 16 vCPUs (AMD EPYC).", "r²SCAN single point with independent-particle optics, 2 runs (12 atoms, 72 k-points): 15 s (1 k-point for the optics, 48 empty bands) and 9.9 min (82 empty bands) on 4 vCPUs (AMD EPYC).", "Together these used 48 vCPU-minutes."]}}